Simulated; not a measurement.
{"material": "amorphous SiO₂/largely crystalline HfO₂ with an oxide layer of 75% Dy and 25% Ge", "family": "dipole layers between amorphous silica and largely crystalline hafnia", "design": {"dopant": "Ge", "codopant": "Dy", "share": 75}, "added_cations_1e14_per_cm2": {"Dy": 5.44, "Ge": 1.81}, "method": "Learned potentials made this structure. NEP89 quenched the two films, and PET-MAD relaxed them, and then, with every mass set to 25 u, melted the middle of the stack at 5000 K, held it at 3200 K for 4.5 ps, cooled it to 1400 K in 9 ps and then to 100 K, and relaxed it. r²SCAN in our DFT code at 500 eV (PAW, Γ point, dipole correction) then relaxed it for up to 12 steps, towards 0.12 eV/Å. Atoms tagged 0 stayed where the potentials put them, and those tagged 2 moved as one body. The undoped stacks' and crystalline oxides' values were calculated beforehand in our DFT code, with the same PAW files. A threshold shift is the vacuum step of a blank, which is the same stack with a layer of HfO₂, less this stack's. The learned potential is poor for open 4f shells, so it melted Y in place of Dy, and only the DFT relaxation tells the two apart. There Dy is trivalent, with its 4f electrons held in the core, so their levels are left out of the gap.", "check_against_measurements": "This method missed its check: for six elements, differences between mean shifts were 0.32 V off, where 0.25 was allowed and predicting no change gives 0.44. That supports a large change's direction, and not its size. The other quantities are unchecked. Measured with Dy alone, in other stacks: about −0.25 V from a 1 nm cap, of which an unknown share reached the interface (Van Elshocht et al., Journal of Vacuum Science and Technology B 27, 209, 2009). No measured shift was compared for Ge.", "limits": "There is no silicon channel, gate metal or fixed charge, and the layer was put at the interface by hand. The potentials have no explicit long-range electrostatics. PET-MAD's energies favour large dipoles more than r²SCAN's do, so it probably exaggerates differences between layers. The slab's free faces can set its gap. The melt's height is fixed by an assumed volume for each oxide, which the added thickness mostly repeats.", "note": "This is one small glass. Its step scatters from glass to glass by 0.6 to 1.2 V, depending on the layer, so only the mean of many is a prediction. A state's shares are as our DFT code divides it among the atoms, and another division would give other shares.", "caution": "Some of these results are doubtful; see the notes after them.", "zero_of_the_shifts": "The blank only adds HfO₂ to HfO₂, which should shift nothing, yet its vacuum step lies 0.26 ± 0.05 V from that of the stack with no layer, for an unknown cause. So the zero of these shifts is unsure by about that much, and those from the blank were mostly more negative than the measured ones.", "threshold_shift_of_all_cells_V": {"mean": -0.312, "standard_error": 0.073, "cells": 125, "mean_from_the_stack_with_no_layer": -0.043}, "r2SCAN": {"vacuum_step_hafnia_less_silica_eV": -0.838, "slab_gap_eV": 4.257, "highest_filled_state_shares": {"O": 0.95, "Si": 0.0, "Hf": 0.04, "Dy": 0.01, "Ge": 0.0}, "lowest_empty_state_shares": {"O": 0.58, "Si": 0.07, "Hf": 0.04, "Dy": 0.22, "Ge": 0.08}, "threshold_shift_V": -0.428, "largest_force_left_eV_per_angstrom": 0.112, "dopants": {"Dy": {"effective_coordination_number": 4.99, "oxygen_bond_angstrom": 2.251, "share_of_its_oxygens_on_Si": 0.42, "share_of_its_oxygens_on_Hf": 0.58}, "Ge": {"effective_coordination_number": 4.5, "oxygen_bond_angstrom": 1.804, "share_of_its_oxygens_on_Si": 0.5, "share_of_its_oxygens_on_Hf": 0.3}}, "Si_O_Si_bridges": 40, "oxygens_on_one_Si": 16, "O_O_bonds": 0}, "structure_from_the_learned_potentials": {"cell_angstrom": [10.5, 10.5, 29.0], "elements": "O O Si O O O O O O Si Si O Si Si Si O O O Si O O O Si O O O Si Si O O Si O O O Si O Si O O Si O O O O O Si O Si O Si Si O O Si Si Si O O O O O Si O O O O Si Si O O O O Hf O O Hf Hf O O Hf O O O Hf O O O O O O O O O Hf O O O Hf Hf O O Hf O Hf O O Hf O Hf O Hf O O O Hf O Hf Hf O O O O O Hf Hf O Hf Hf Hf Hf O O O O O O Hf O O O O Hf O O Dy Dy Dy O Dy Ge O O O O O Dy Dy O O Ge O O O O O", "tags": "011110111000001011111011111000010110111000100010011000110110111011010101211221211111222112112222112221111222212121111222221121121111112211222222111111111111111111111", "positions_angstrom": [[4.499, 5.243, 7.996], [1.797, 2.967, 9.915], [6.667, 5.594, 16.574], [8.449, 0.684, 14.329], [6.134, 7.168, 12.553], [5.368, 9.921, 7.826], [7.686, 4.673, 11.551], [10.036, 0.378, 10.169], [9.994, 7.971, 10.358], [0.792, 3.009, 8.647], [7.914, 2.068, 6.372], [8.447, 5.785, 8.506], [2.76, 0.124, 5.632], [0.438, 2.083, 5.862], [9.442, 9.424, 10.686], [2.792, 8.955, 5.219], [3.672, 7.88, 11.592], [7.956, 9.551, 10.036], [3.229, 9.45, 11.276], [9.308, 9.573, 12.328], [1.764, 9.6, 12.016], [0.823, 3.657, 5.477], [5.234, 7.515, 11.273], [6.032, 0.91, 9.852], [0.799, 0.614, 14.067], [6.225, 3.854, 9.555], [1.389, 3.229, 11.484], [3.788, 9.513, 8.02], [1.086, 4.467, 7.928], [6.609, 2.054, 5.367], [2.963, 7.455, 6.05], [5.538, 6.416, 10.107], [4.731, 3.863, 5.742], [6.143, 4.281, 15.713], [5.034, 5.0, 9.513], [4.02, 1.155, 5.214], [4.16, 3.846, 12.127], [4.132, 0.039, 12.19], [5.635, 8.915, 10.581], [8.201, 5.135, 7.049], [9.337, 1.757, 5.619], [6.716, 5.608, 6.48], [0.132, 2.244, 11.799], [8.079, 3.522, 7.077], [2.84, 0.066, 7.251], [6.01, 0.874, 8.242], [5.671, 3.095, 12.022], [5.057, 2.26, 5.9], [9.622, 5.495, 6.279], [9.588, 1.874, 10.596], [6.622, 10.147, 10.706], [3.342, 8.028, 7.527], [1.396, 0.926, 5.172], [5.08, 5.308, 6.467], [4.233, 0.196, 13.846], [6.915, 3.37, 10.96], [7.493, 1.018, 7.563], [2.751, 3.012, 12.323], [8.126, 5.47, 17.29], [1.676, 6.366, 6.066], [3.951, 4.508, 10.632], [8.061, 10.045, 13.242], [9.84, 2.979, 9.405], [4.261, 6.503, 5.669], [3.298, 9.694, 9.64], [0.721, 8.492, 14.326], [0.707, 5.04, 6.416], [1.506, 9.716, 13.661], [0.707, 1.94, 7.444], [0.673, 4.71, 11.889], [5.08, 1.998, 7.513], [8.032, 2.17, 10.961], [9.069, 4.668, 22.289], [2.911, 6.984, 17.687], [5.417, 4.965, 20.212], [3.818, 2.081, 23.394], [7.318, 2.082, 23.396], [2.098, 10.057, 20.192], [5.566, 6.03, 23.77], [4.774, 2.722, 16.139], [2.267, 4.765, 19.935], [7.482, 10.314, 18.268], [4.999, 7.747, 19.857], [1.996, 8.607, 18.591], [0.314, 8.804, 22.013], [9.07, 3.226, 23.818], [3.817, 8.803, 22.01], [3.916, 2.171, 18.0], [4.242, 1.698, 14.506], [3.821, 6.082, 21.811], [5.536, 0.086, 19.999], [5.685, 5.975, 17.8], [7.312, 8.802, 22.012], [9.062, 9.916, 22.296], [7.315, 6.084, 21.811], [9.063, 0.782, 23.769], [0.532, 4.712, 18.054], [0.519, 5.93, 19.666], [5.565, 9.92, 22.299], [7.322, 3.553, 22.003], [2.066, 3.223, 23.812], [0.318, 0.819, 19.732], [8.967, 9.074, 16.499], [7.177, 5.585, 19.422], [3.756, 9.723, 18.258], [0.318, 6.084, 21.81], [5.57, 4.67, 22.288], [5.566, 0.785, 23.775], [0.314, 7.327, 23.399], [3.286, 4.2, 16.551], [3.816, 7.328, 23.399], [6.175, 8.897, 16.602], [9.061, 8.472, 23.824], [9.471, 2.192, 19.435], [9.094, 8.907, 18.473], [2.113, 7.332, 20.1], [5.822, 8.99, 18.606], [0.316, 2.08, 23.393], [2.065, 6.028, 23.766], [3.82, 3.552, 22.001], [2.066, 0.781, 23.766], [0.313, 0.833, 21.81], [5.582, 9.992, 14.447], [7.467, 0.121, 16.172], [7.312, 7.327, 23.4], [9.084, 6.039, 13.323], [10.219, 1.764, 15.18], [2.065, 9.915, 22.294], [3.866, 6.204, 19.585], [2.077, 3.379, 17.986], [0.855, 2.424, 16.743], [9.131, 5.166, 20.072], [9.191, 10.058, 20.202], [6.134, 1.467, 16.668], [3.823, 0.833, 21.812], [2.065, 8.471, 23.822], [3.646, 0.796, 19.53], [7.018, 6.65, 15.329], [7.313, 0.833, 21.813], [0.318, 3.553, 21.999], [5.563, 8.474, 23.828], [2.069, 4.667, 22.288], [9.066, 6.03, 23.768], [5.568, 3.228, 23.814], [9.521, 7.513, 15.036], [2.946, 6.151, 15.602], [9.173, 3.554, 17.764], [7.239, 3.576, 18.88], [6.592, 5.31, 13.474], [5.95, 8.251, 14.938], [0.479, 10.01, 18.2], [7.676, 8.76, 14.21], [2.978, 9.817, 14.379], [1.93, 2.044, 19.545], [4.381, 4.826, 13.367], [7.375, 1.554, 19.674], [9.198, 5.982, 10.433], [0.081, 7.493, 18.489], [6.913, 0.06, 12.237], [10.446, 4.957, 13.576], [9.863, 3.481, 14.301], [8.815, 1.633, 16.624], [0.888, 5.777, 14.791], [4.529, 7.293, 14.875], [7.545, 7.699, 19.006]]}, "structure_after_r2SCAN": {"cell_angstrom": [10.5, 10.5, 29.0], "elements": "O O Si O O O O O O Si Si O Si Si Si O O O Si O O O Si O O O Si Si O O Si O O O Si O Si O O Si O O O O O Si O Si O Si Si O O Si Si Si O O O O O Si O O O O Si Si O O O O Hf O O Hf Hf O O Hf O O O Hf O O O O O O O O O Hf O O O Hf Hf O O Hf O Hf O O Hf O Hf O Hf O O O Hf O Hf Hf O O O O O Hf Hf O Hf Hf Hf Hf O O O O O O Hf O O O O Hf O O Dy Dy Dy O Dy Ge O O O O O Dy Dy O O Ge O O O O O", "tags": "011110111000001011111011111000010110111000100010011000110110111011010101211221211111222112112222112221111222212121111222221121121111112211222222111111111111111111111", "positions_angstrom": [[4.499, 5.243, 7.996], [1.866, 2.729, 9.804], [7.071, 5.419, 16.165], [8.692, 0.631, 13.988], [6.301, 7.294, 12.488], [5.368, 9.921, 7.826], [7.756, 4.609, 11.452], [10.08, 0.389, 9.865], [10.13, 7.934, 10.012], [0.792, 3.009, 8.647], [7.914, 2.068, 6.372], [8.447, 5.785, 8.506], [2.76, 0.124, 5.632], [0.438, 2.083, 5.862], [9.567, 9.38, 10.343], [2.792, 8.955, 5.219], [3.79, 7.823, 11.513], [8.044, 9.497, 9.771], [3.307, 9.375, 11.189], [9.525, 9.527, 11.983], [1.852, 9.484, 11.882], [0.823, 3.657, 5.477], [5.341, 7.48, 11.198], [6.062, 0.846, 9.841], [1.039, 0.464, 13.897], [6.261, 3.743, 9.47], [1.499, 2.971, 11.373], [3.788, 9.513, 8.02], [1.086, 4.467, 7.928], [6.609, 2.054, 5.367], [2.963, 7.455, 6.05], [5.576, 6.184, 10.258], [4.731, 3.863, 5.742], [6.47, 4.121, 15.315], [5.05, 4.864, 9.475], [4.02, 1.155, 5.214], [4.168, 3.649, 11.995], [4.248, -0.049, 12.027], [5.756, 8.766, 10.337], [8.201, 5.135, 7.049], [9.337, 1.757, 5.619], [6.716, 5.608, 6.48], [0.197, 2.052, 11.716], [8.079, 3.522, 7.077], [2.84, 0.066, 7.251], [6.01, 0.874, 8.242], [5.749, 3.068, 11.953], [5.057, 2.26, 5.9], [9.622, 5.495, 6.279], [9.631, 1.809, 10.496], [6.727, 10.016, 10.521], [3.342, 8.028, 7.527], [1.396, 0.926, 5.172], [5.08, 5.308, 6.467], [4.401, 0.015, 13.674], [6.998, 3.308, 10.866], [7.493, 1.018, 7.563], [2.852, 2.699, 12.212], [8.569, 5.322, 16.787], [1.676, 6.366, 6.066], [3.927, 4.274, 10.499], [8.327, 9.946, 12.953], [9.878, 3.065, 9.448], [4.261, 6.503, 5.669], [3.331, 9.664, 9.595], [0.909, 8.301, 14.139], [0.707, 5.04, 6.416], [1.674, 9.539, 13.526], [0.707, 1.94, 7.444], [0.923, 4.502, 11.691], [5.08, 1.998, 7.513], [8.082, 2.082, 10.883], [9.472, 4.457, 21.829], [3.317, 6.777, 17.281], [5.808, 4.741, 19.766], [4.221, 1.87, 22.934], [7.721, 1.871, 22.936], [2.485, 9.849, 19.74], [5.97, 5.819, 23.309], [5.157, 2.526, 15.869], [2.666, 4.56, 19.497], [7.852, 10.07, 17.887], [5.442, 7.5, 19.456], [2.392, 8.42, 18.143], [0.717, 8.593, 21.553], [9.473, 3.014, 23.358], [4.22, 8.592, 21.55], [4.311, 2.001, 17.669], [4.462, 1.516, 14.308], [4.224, 5.871, 21.351], [5.928, -0.148, 19.582], [6.114, 5.796, 17.405], [7.715, 8.591, 21.551], [9.465, 9.705, 21.836], [7.718, 5.872, 21.351], [9.466, 0.571, 23.308], [0.949, 4.569, 17.625], [0.928, 5.764, 19.221], [5.968, 9.709, 21.839], [7.725, 3.342, 21.542], [2.47, 3.012, 23.352], [0.709, 0.641, 19.28], [9.337, 8.932, 16.13], [7.568, 5.421, 19.031], [4.165, 9.513, 17.834], [0.721, 5.873, 21.349], [5.973, 4.459, 21.827], [5.969, 0.574, 23.315], [0.717, 7.116, 22.939], [3.666, 4.007, 16.228], [4.219, 7.117, 22.939], [6.533, 8.647, 16.201], [9.464, 8.26, 23.363], [9.848, 2.019, 19.062], [9.496, 8.715, 18.079], [2.515, 7.147, 19.656], [6.21, 8.762, 18.193], [0.719, 1.869, 22.933], [2.468, 5.817, 23.305], [4.223, 3.341, 21.541], [2.469, 0.57, 23.306], [0.716, 0.622, 21.35], [5.752, 9.766, 14.157], [7.809, -0.12, 15.808], [7.715, 7.116, 22.94], [9.484, 6.054, 12.835], [10.441, 1.675, 14.886], [2.468, 9.704, 21.834], [4.271, 5.999, 19.138], [2.444, 3.202, 17.639], [1.147, 2.282, 16.415], [9.54, 4.968, 19.598], [9.602, 9.865, 19.761], [6.481, 1.232, 16.354], [4.226, 0.622, 21.352], [2.468, 8.26, 23.362], [4.048, 0.573, 19.125], [7.388, 6.458, 14.897], [7.716, 0.622, 21.352], [0.721, 3.342, 21.539], [5.966, 8.263, 23.368], [2.472, 4.456, 21.827], [9.469, 5.819, 23.307], [5.971, 3.016, 23.354], [9.739, 7.238, 14.825], [3.209, 5.89, 15.232], [9.583, 3.414, 17.398], [7.622, 3.421, 18.419], [6.454, 5.213, 13.242], [6.24, 8.051, 14.499], [0.881, 9.824, 17.757], [7.986, 8.708, 13.974], [3.17, 9.602, 14.211], [2.328, 1.834, 19.151], [4.28, 4.714, 13.191], [7.76, 1.367, 19.194], [9.397, 5.929, 10.386], [0.475, 7.298, 18.021], [7.07, -0.136, 12.043], [10.667, 4.853, 13.308], [10.007, 3.443, 14.1], [9.122, 1.434, 16.351], [1.095, 5.62, 14.556], [4.921, 6.925, 14.608], [7.972, 7.48, 18.583]]}, "notes_on_the_results": {"known_limit": "Where our DFT code holds a lanthanide's 4f shell in the core, it uses pslibrary's PAW files with an added f projector. That projector was set by agreement with VASP, so a repeat in VASP isn't wholly independent. "}, "run_times": ["melt and quench of 2 cells with the learned potential PET-MAD, 64 runs (165 atoms): 2,456 to 5,057 s each on 4 vCPUs (AMD EPYC, Intel Xeon).", "r²SCAN relaxation in our DFT code, 128 runs (165 atoms): 150 to 1,393 s each on 16 vCPUs (AMD EPYC, Intel Xeon).", "HSE06 single point in our DFT code, 3 runs (165 atoms): 461 to 1,679 s each on 16 vCPUs (AMD EPYC, Intel Xeon)."]}